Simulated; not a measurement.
{"property": "hyperfine couplings of a paramagnetic defect, as ESR and ENDOR would see them", "host": "α-Al₂O₃", "formula": "Al2O3", "defect": "C on a site of Al next to a vacancy of Al", "symbol": "C_Al–v_Al", "charge": 3, "spin_S": "5/2", "method": "Every coupling is calculated by DFT, and not measured, in the plane-wave PAW program VASP 6.6.1 (a patched build), with the tensors as in Szász, Hornos, Marsman and Gali (Phys. Rev. B 88, 075202). Each is under its method's name: the screened hybrid HSE06; DD-PBE0, an unscreened hybrid with a share of 1/ε∞ = 0.322 of exact exchange (with ε∞ from r²SCAN in our DFT code); the meta-GGA r²SCAN; or the GGA PBEsol. With less exact exchange a trapped carrier tends to spread further. The cell has 190 sites, on r²SCAN's lattice from our DFT code, with the Γ point alone, a cutoff of 400 eV and the PAW files Al_GW, C and O. The starting structure and the spin came from an earlier search over sites, shapes and spins, in r²SCAN and HSE06 in our DFT code. HSE06 relaxed it at that spin, aiming at forces under 0.05 eV/Å. Each method was then made self-consistent at that one structure and spin, from HSE06's orbitals. The contact term includes VASP's perturbative term for the core's polarisation at C and O, which VASP finds with a GGA's potential in every method. It leaves out the frozen core's polarisation at Al. No zero-field splitting is given, since this method can't give one for spins on heavier atoms or on separate anions. The calculation is scalar-relativistic, with no spin–orbit coupling, and so has no g shift and no orbital term. It has no vibrations either. Nuclear spins, moments and abundances are from EasySpin's table, after Stone (IAEA INDC(NDS)-0658 and 0650).", "lab_check": "For nuclei other than transition-metal guests' own, the method passed its check against 73 measured couplings of 45 centres: HSE06's median error in a coupling's size was 7%, with 65 within 30%. DD-PBE0's was 7%, r²SCAN's 10% and PBEsol's 19%. HSE06's median error in 16 measured quadrupole couplings' sizes was 8%, and 58 of 71 centres had the point group of their source's model. Signs weren't checked, and many of the measured values were read from abstracts or from others' tables. Another 8 measured centres have no finished calculation.", "known_error": "In tests in HSE06 on a few centres, the largest coupling of the atom with the most spin changed by up to 7% in a cell twice as large (5 centres, in SiC, AlN, Si₃N₄ and HfO₂), by up to 3% with a higher cutoff and finer grids (9 centres), and by under 1% when relaxed further (10). In the first two of those tests, weaker couplings changed by up to 11% and 6%. All of those were at the Γ point. For five more centres in smaller cells of InGaZnO₄, In₂O₃ and ZnO, three of them at a mean-value point, the higher cutoff and finer grids changed none by over 4%. In narrower gaps the spin reaches further, and the errors are larger: for Se⁺ in Si, in PBEsol, 512 sites on a mesh changed the nearest Si's coupling by about 20%, and a weaker one by over a factor of two. Each PAW file was tested on a few small radicals or free ions, against all-electron X2C in PySCF in the same functional, with the coupling's operator by our own code. Each isotope below has VASP's error in a for the worst test with s-like spin, and for the worst with pure p or d spin, whose a comes from polarisation alone, where there was such a test. Those errors are percentages of the all-electron HSE06 value, and a positive one lies on the side away from zero. With p or d spin, much of r²SCAN's and PBEsol's difference from HSE06 in a is this error in the core's treatment, so b and the atoms' spins compare the functionals more fairly. The field gradients weren't tested in that way. Quadrupole couplings of B, Zn, Ga, Ge and In may be somewhat off. Searching 61 defects again, with three times the random moves, found a lower state at 7 of their 183 stable charges (4%).", "definitions": "Couplings are for H = S·A·I, with the state's whole spin S, and include the sign of the isotope's magnetic moment. The isotropic part a is the contact term. The axial part b is half of the dipolar principal value of largest size, so an axial tensor has a + 2b along its axis and a − b across it. At g = 2, 28.0 MHz splits a line by 1 mT. Vzz is the electric field gradient's principal value of largest size, and η is |Vxx − Vyy|/|Vzz|. In the methods other than HSE06, b and Vzz are from the principal values whose axes lie nearest to HSE06's. An atom's spin is the net spin, in electrons, of all the space that is nearer to it than to any other atom, so a vacancy's is shared among its neighbours. The parts by angular momentum are those within its PAW sphere, which misses much of a diffuse orbital and can take in some of a neighbour's. Places are in Å from the defect's middle. They and the axes are in the Cartesian frame of the primitive cell below. A small v is a vacancy.", "notes": ["Another state, with Sz = 1/2, was relaxed too, and in HSE06 lies 0.02 eV above this one. That one has opposed spins, and so is a mixture of spin states, whose own energies usually lie further apart.", "The quadrupole coupling of Al may be somewhat too small, through its PAW file."], "structure_in_HSE06": {"in_words": "One Al lies between the sites, with 6 O at 1.91 to 1.93 Å. One C lies between the sites, with 3 O at 1.28 to 1.29 Å. A 6-fold site of Al is empty, 1.85 Å from the Al and 5.19 Å from the C. A 6-fold site of Al is empty, 4.65 Å from the Al and 1.31 Å from the C. A 6-fold site of Al is empty, 2.00 Å from the Al and 1.34 Å from the C. Those two atoms are 3.34 Å apart. A host's atom between the sites, with an empty site beside it, has sometimes just swung aside, with its bonds whole.", "atoms_as_element_x_y_z_spin": ["Al 0.00 0.00 1.63 0.00", "C 0.00 0.00 -1.71 0.00", "O 0.63 1.11 -1.69 0.00", "O 0.64 -1.12 -1.70 0.00", "O -1.29 -0.01 -1.73 0.00", "O 0.92 1.36 2.60 0.03", "O -1.64 0.11 2.59 0.03", "O 0.73 -1.48 2.59 0.03", "O -0.72 1.47 0.62 0.00", "O -0.92 -1.36 0.62 0.00", "O 1.64 -0.11 0.62 0.00", "O 1.75 0.14 -3.92 0.06", "O -1.03 1.57 -3.91 0.77", "O -0.84 -1.68 -3.91 0.77", "O -0.74 -1.35 4.98 0.80", "O -0.81 1.32 4.98 0.79", "O 1.56 0.04 5.00 0.78"]}, "spin_on_all_atoms_by_element": {"HSE06": {"Al": -0.09, "C": 0.0, "O": 5.09}, "DD-PBE0": {"Al": -0.1, "C": 0.0, "O": 5.09}, "r²SCAN": {"Al": -0.09, "C": 0.0, "O": 5.09}, "PBEsol": {"Al": -0.04, "C": 0.0, "O": 5.04}}, "isotopes": {"²⁷Al": {"I": "5/2", "γ/2π_MHz/T": 11.103, "Q_barn": 0.1466, "natural_abundance_percent": 100.0, "tests_on_radicals": {"with s-like spin": {"all_electron_a_in_HSE06_MHz": 640, "VASP's_error_percent": {"HSE06": -1, "r²SCAN": -5, "PBEsol": 0}}, "with pure p spin": {"all_electron_a_in_HSE06_MHz": -118, "VASP's_error_percent": {"HSE06": 4, "r²SCAN": 11, "PBEsol": -4}}, "VASP's_error_in_b_in_HSE06_percent": 0}}, "¹³C": {"I": "1/2", "γ/2π_MHz/T": 10.708, "natural_abundance_percent": 1.07, "tests_on_radicals": {"with s-like spin": {"all_electron_a_in_HSE06_MHz": 288, "VASP's_error_percent": {"HSE06": 1, "r²SCAN": 9, "PBEsol": 5}}, "with pure p spin": {"all_electron_a_in_HSE06_MHz": 83.2, "VASP's_error_percent": {"HSE06": 5, "r²SCAN": 40, "PBEsol": 19}}, "VASP's_error_in_b_in_HSE06_percent": 3}}, "¹⁷O": {"I": "5/2", "γ/2π_MHz/T": -5.774, "Q_barn": -0.0256, "natural_abundance_percent": 0.038, "tests_on_radicals": {"with s-like spin": {"all_electron_a_in_HSE06_MHz": -275, "VASP's_error_percent": {"HSE06": 3, "r²SCAN": 15, "PBEsol": 6}}, "with pure p spin": {"all_electron_a_in_HSE06_MHz": -58.8, "VASP's_error_percent": {"HSE06": 5, "r²SCAN": 69, "PBEsol": 19}}, "VASP's_error_in_b_in_HSE06_percent": 2}}}, "about_the_shells": "No symmetry was imposed on the runs. The approximate point group has those of the crystal's operations that keep the nearby atoms within 0.07 Å (0.2 Å in a flexible network, if its bonds match), and the main spins and their couplings within 15%, in HSE06 or on a mesh if one was run. Spins and tensors are averaged over it, since the supercell and its k-point often have less symmetry than the defect. Where they split like nuclei by more than that, the group found is too low. A shell is the nuclei of one element that lie about as far from the defect's middle and whose principal values match within about 5% of the largest, by symmetry or by chance. Its values are their mean, and its place, neighbours and axis are those of one of them. Only the defect's own atoms, those with the most spin and the most strongly coupled are given, and none that lies nearly as close to the defect's image in the next cell. The values are for one frozen structure, whose spin can be gathered on fewer atoms than ESR finds. A real centre that hops or tunnels between like distortions shows their average, and one on another of the host's sites may differ.", "approximate_point_group": "C1", "shells": [{"nucleus": "²⁷Al", "count": 1, "role": "the defect's own", "place_Å": "0.00 0.00 1.63", "from_the_nearest_atom_with_the_most_spin_Å": 3.69, "neighbours": "6 O at 1.91 to 1.93 Å", "spin_on_each_atom": {"HSE06": -0.001, "DD-PBE0": -0.001, "r²SCAN": -0.001, "PBEsol": -0.001}, "isotropic_a_MHz": {"HSE06": -0.3, "DD-PBE0": -0.26, "r²SCAN": -0.5, "PBEsol": -0.58}, "axial_b_MHz": {"HSE06": 0.2, "DD-PBE0": 0.21, "r²SCAN": 0.18, "PBEsol": 0.15}, "principal_values_in_HSE06_MHz": [-0.5, -0.49, 0.09], "axis_of_b_in_HSE06": "0.01 0.00 1.00", "quadrupole_coupling_eQVzz/h_MHz": {"HSE06": 3.19, "DD-PBE0": 3.21, "r²SCAN": 2.98, "PBEsol": 3.15}, "η_in_HSE06": 0.01}, {"nucleus": "¹³C", "count": 1, "role": "the defect's own", "place_Å": "0.00 0.00 -1.71", "from_the_nearest_atom_with_the_most_spin_Å": 6.87, "neighbours": "3 O at 1.28 to 1.29 Å", "spin_on_each_atom": {"HSE06": 0.0, "DD-PBE0": 0.0, "r²SCAN": -0.001, "PBEsol": 0.0}, "isotropic_a_MHz": {"HSE06": 0.01, "DD-PBE0": 0.01, "r²SCAN": -0.01, "PBEsol": -0.06}, "core's_part_of_a_in_HSE06_MHz": 0.0, "axial_b_MHz": {"HSE06": 0.2, "DD-PBE0": 0.21, "r²SCAN": 0.18, "PBEsol": 0.16}, "principal_values_in_HSE06_MHz": [0.42, -0.29, -0.1], "axis_of_b_in_HSE06": "0.27 0.01 0.96"}, {"nucleus": "¹⁷O", "count": 3, "role": "the one with the most spin in HSE06", "place_Å": "-0.74 -1.35 4.98", "neighbours": "3 Al at 1.89 to 2.00 Å", "spin_on_each_atom": {"HSE06": 0.792, "DD-PBE0": 0.83, "r²SCAN": 0.719, "PBEsol": 0.619}, "spin_in_its_sphere_in_HSE06": {"s": 0.013, "p": 0.65}, "isotropic_a_MHz": {"HSE06": -11.0, "DD-PBE0": -12.4, "r²SCAN": -19.0, "PBEsol": -5.73}, "core's_part_of_a_in_HSE06_MHz": 20.8, "axial_b_MHz": {"HSE06": -24.0, "DD-PBE0": -25.2, "r²SCAN": -21.7, "PBEsol": -17.6}, "principal_values_in_HSE06_MHz": [-59.1, 13.7, 12.4], "axis_of_b_in_HSE06": "0.07 -0.61 0.79", "quadrupole_coupling_eQVzz/h_MHz": {"HSE06": -12.3, "DD-PBE0": -13.1, "r²SCAN": -10.6, "PBEsol": -7.81}, "η_in_HSE06": 0.13}, {"nucleus": "¹⁷O", "count": 2, "place_Å": "-1.03 1.57 -3.91", "from_the_nearest_atom_with_the_most_spin_Å": 8.9, "neighbours": "3 Al at 1.86 to 1.94 Å", "spin_on_each_atom": {"HSE06": 0.774, "DD-PBE0": 0.813, "r²SCAN": 0.686, "PBEsol": 0.578}, "spin_in_its_sphere_in_HSE06": {"s": 0.012, "p": 0.635}, "isotropic_a_MHz": {"HSE06": -9.53, "DD-PBE0": -10.8, "r²SCAN": -17.3, "PBEsol": -4.89}, "core's_part_of_a_in_HSE06_MHz": 20.2, "axial_b_MHz": {"HSE06": -24.1, "DD-PBE0": -25.1, "r²SCAN": -21.5, "PBEsol": -17.5}, "principal_values_in_HSE06_MHz": [-57.6, 14.6, 14.4], "axis_of_b_in_HSE06": "-0.59 0.80 0.05", "quadrupole_coupling_eQVzz/h_MHz": {"HSE06": -13.0, "DD-PBE0": -13.8, "r²SCAN": -11.1, "PBEsol": -8.38}, "η_in_HSE06": 0.21}, {"nucleus": "¹⁷O", "count": 1, "place_Å": "3.09 -0.10 6.88", "from_the_nearest_atom_with_the_most_spin_Å": 2.43, "neighbours": "4 Al at 1.86 to 2.08 Å", "spin_on_each_atom": {"HSE06": 0.169, "DD-PBE0": 0.146, "r²SCAN": 0.182, "PBEsol": 0.191}, "spin_in_its_sphere_in_HSE06": {"s": 0.004, "p": 0.149}, "isotropic_a_MHz": {"HSE06": -4.99, "DD-PBE0": -5.29, "r²SCAN": -6.31, "PBEsol": -3.18}, "core's_part_of_a_in_HSE06_MHz": 4.88, "axial_b_MHz": {"HSE06": -5.8, "DD-PBE0": -5.16, "r²SCAN": -6.02, "PBEsol": -5.87}, "principal_values_in_HSE06_MHz": [-16.6, 0.89, 0.72], "axis_of_b_in_HSE06": "0.61 -0.18 0.77", "quadrupole_coupling_eQVzz/h_MHz": {"HSE06": -1.33, "DD-PBE0": -1.03, "r²SCAN": -1.42, "PBEsol": -1.37}, "η_in_HSE06": 0.66}, {"nucleus": "¹⁷O", "count": 1, "place_Å": "-0.76 -3.97 -3.87", "from_the_nearest_atom_with_the_most_spin_Å": 9.23, "neighbours": "4 Al at 1.87 to 1.98 Å", "spin_on_each_atom": {"HSE06": 0.144, "DD-PBE0": 0.13, "r²SCAN": 0.152, "PBEsol": 0.16}, "spin_in_its_sphere_in_HSE06": {"s": 0.005, "p": 0.127}, "isotropic_a_MHz": {"HSE06": -5.62, "DD-PBE0": -6.13, "r²SCAN": -6.46, "PBEsol": -3.49}, "core's_part_of_a_in_HSE06_MHz": 4.16, "axial_b_MHz": {"HSE06": -4.98, "DD-PBE0": -4.57, "r²SCAN": -5.12, "PBEsol": -5.05}, "principal_values_in_HSE06_MHz": [-15.6, -0.77, -0.53], "axis_of_b_in_HSE06": "-0.09 0.98 -0.16", "quadrupole_coupling_eQVzz/h_MHz": {"HSE06": 3.24, "DD-PBE0": 3.15, "r²SCAN": 3.11, "PBEsol": 3.05}, "η_in_HSE06": 0.67}, {"nucleus": "¹⁷O", "count": 1, "place_Å": "-1.46 2.73 6.89", "from_the_nearest_atom_with_the_most_spin_Å": 2.46, "neighbours": "4 Al at 1.86 to 2.07 Å", "spin_on_each_atom": {"HSE06": 0.155, "DD-PBE0": 0.132, "r²SCAN": 0.181, "PBEsol": 0.204}, "spin_in_its_sphere_in_HSE06": {"s": 0.004, "p": 0.138}, "isotropic_a_MHz": {"HSE06": -4.16, "DD-PBE0": -4.42, "r²SCAN": -5.59, "PBEsol": -2.6}, "core's_part_of_a_in_HSE06_MHz": 4.53, "axial_b_MHz": {"HSE06": -5.07, "DD-PBE0": -4.42, "r²SCAN": -5.69, "PBEsol": -5.92}, "principal_values_in_HSE06_MHz": [-14.3, 1.39, 0.42], "axis_of_b_in_HSE06": "-0.15 0.59 0.79", "quadrupole_coupling_eQVzz/h_MHz": {"HSE06": -0.87, "DD-PBE0": -0.71, "r²SCAN": -1.14, "PBEsol": -1.32}, "η_in_HSE06": 0.72}, {"nucleus": "²⁷Al", "count": 1, "place_Å": "0.01 0.01 6.23", "from_the_nearest_atom_with_the_most_spin_Å": 1.98, "neighbours": "6 O at 1.83 to 2.00 Å", "spin_on_each_atom": {"HSE06": -0.016, "DD-PBE0": -0.016, "r²SCAN": -0.016, "PBEsol": -0.012}, "spin_in_its_sphere_in_HSE06": {"s": -0.005, "p": -0.009, "d": -0.004}, "isotropic_a_MHz": {"HSE06": -7.83, "DD-PBE0": -8.07, "r²SCAN": -7.58, "PBEsol": -7.03}, "axial_b_MHz": {"HSE06": 0.08, "DD-PBE0": 0.09, "r²SCAN": 0.08, "PBEsol": 0.08}, "principal_values_in_HSE06_MHz": [-7.96, -7.87, -7.66], "axis_of_b_in_HSE06": "-0.36 0.00 0.93", "quadrupole_coupling_eQVzz/h_MHz": {"HSE06": 5.61, "DD-PBE0": 5.79, "r²SCAN": 5.1, "PBEsol": 4.96}, "η_in_HSE06": 0.28}], "agreement_between_methods": {"about": "Each is against HSE06. The overlap is 1 − Σ|s − s′|/Σ(|s| + |s′|) over all atoms, and is 1 where their spins are the same. The counts and the mean are over the shells above that have a principal value of 5 MHz or more in HSE06, and the mean is of the changes' sizes, in the principal value whose axis lies nearest to that of HSE06's largest.", "DD-PBE0": {"overlap_of_the_atoms'_spins": 0.96, "shells_with_the_same_sign_of_a": "6 of 6", "same_strongest_shell": true, "mean_change_in_the_largest_principal_value_percent": 5}, "r²SCAN": {"overlap_of_the_atoms'_spins": 0.92, "shells_with_the_same_sign_of_a": "6 of 6", "same_strongest_shell": true, "mean_change_in_the_largest_principal_value_percent": 8}, "PBEsol": {"overlap_of_the_atoms'_spins": 0.82, "shells_with_the_same_sign_of_a": "6 of 6", "same_strongest_shell": true, "mean_change_in_the_largest_principal_value_percent": 16}}, "host_crystal": {"space_group": "R-3c", "primitive_cell_Å": ["-4.7596 0.0000 0.0000", "2.3798 -4.1219 0.0000", "-2.3798 1.3740 4.3321"], "supercell_matrix": [[-2, -3, -1], [0, 2, -1], [3, 0, -1]], "nearest_image_Å": 12.7}, "run_times": ["a rough start in PBEsol or PBEsol+U, an HSE06 relaxation, and the couplings in HSE06 and then in the three other methods, in VASP (189 atoms): 7,094 s on 16 vCPUs (AMD EPYC).", "a rough start in PBEsol or PBEsol+U and an HSE06 relaxation of the other state, in VASP (189 atoms): 4,024 s on 16 vCPUs (AMD EPYC)."]}